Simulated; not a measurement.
{"formula": "Ti3CuN", "space_group": "Cmcm", "property": "electric field gradients and quadrupole couplings", "method": {"name": "r²SCAN", "program": "dft", "known_error": "In our tests on 74 crystals, 83 quadrupole couplings of various elements lay typically 10% from the measured ones, and within 25% four times in five, though small ones can be far off."}, "notes": ["The gradients are for atoms at rest. Vzz is the tensor's principal value of largest size. A coupling is the size of eQVzz/h, for the isotope's tabulated quadrupole moment Q (Stone, IAEA, INDC(NDS)-0833, 2021). A site's number counts its element's sites in the structure's order."], "caution": "Some of these results are doubtful; see the notes after them.", "values": {"sites": {"Ti1": {"Vzz_1e21_V_per_m2": 3.96, "asymmetry": 0.75, "isotope": "49Ti", "quadrupole_coupling_size_MHz": 23.7, "highest_NQR_line_MHz": 4.77}, "Ti2": {"Vzz_1e21_V_per_m2": 2.79, "asymmetry": 0.12, "isotope": "49Ti", "quadrupole_coupling_size_MHz": 16.7, "highest_NQR_line_MHz": 3.57}, "Cu": {"Vzz_1e21_V_per_m2": -4.18, "asymmetry": 0.96, "Vzz_axis": "along c", "isotope": "63Cu", "quadrupole_coupling_size_MHz": 22.3, "highest_NQR_line_MHz": 12.7}, "N": {"Vzz_1e21_V_per_m2": 0.26, "asymmetry": 0.84, "isotope": "14N", "quadrupole_coupling_size_MHz": 0.128, "highest_NQR_line_MHz": 0.123}}}, "structure": {"cell": {"a": 3.045, "b": 10.458, "c": 8.191}, "sites": [["Ti", "4c", 0, 0.0486, 0.25], ["Ti", "8f", 0, 0.3725, 0.0498], ["Cu", "4c", 0, 0.7483, 0.25], ["N", "4a", 0, 0, 0]], "relaxed_in": "r²SCAN", "starting_structure": "a calculated one, made by putting other elements into a structure from the Materials Project or the Crystallography Open Database and relaxing it with the learned potential PET-OMat"}, "ground_state": {"method": "r²SCAN", "program": "dft", "energy_above_hull_meV_per_atom": 0, "magnetic_order": "none"}, "notes_on_the_results": {"notes": ["By Löwdin's projections, Cu's d orbitals hold 9.61 electrons, and dxy + dx²−y² − (dxz + dyz)/2 − dz² is +0.01, with z along the axis of Vzz. These counts move charge from anions to cations, so they compare only between sites with like neighbours, and to about 0.03 electron. A positive imbalance makes Vzz more positive, but uneven p orbitals, which aren't counted, often outweigh it.", "At Ti1, Ti2 and N, a coarser mesh of k-points may change the gradient by up to a quarter, or by 0.04 × 10²¹ V/m² where it is small.", "Where the asymmetry is near 1, Vzz's sign and axis say little."]}, "run_times": {"this_property": ["r²SCAN single point with electric field gradients, 2 runs (10 atoms): 17 s (1,470 k-points) and 33 s (3,000 k-points) on 16 vCPUs (AMD EPYC).", "r²SCAN single point (10 atoms, 648 k-points): 45 s on 4 vCPUs (AMD EPYC).", "Together these used 16 vCPU-minutes."]}}